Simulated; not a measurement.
{"formula": "Bi3SbSe3", "space_group": "P2_1/m", "property": "infrared spectrum", "method": {"name": "r²SCAN+rVV10, from the harmonic vibrations at Γ and the Born charges, with the response to a field in r²SCAN", "program": "dft", "known_error": "In our tests of r²SCAN on 200 measured infrared and Raman lines of 41 crystals, half of the frequencies were within 1.6% and nine in ten within 7%, soft ones worst, but no intensity was compared with a measurement."}, "notes": ["By symmetry, the optical modes are 14Ag + 7Bg, seen in Raman spectra alone; and 6Au + 12Bu, seen in infrared spectra alone.", "Only a few kinds of bond are examined in naming a mode's motion, so it may also stretch others.", "The lines are at their harmonic, transverse frequencies, and a negative one is imaginary. Stability away from Γ wasn't calculated. Intensities are areas, averaged over directions and for a mole of the formula as it's written. A relative one has the largest as 100, and is null where symmetry forbids the line. Brackets give the direction of the field that is absorbed. Only the main shares of the kinetic energy are given.", "The remaining notes are on the crystal's structure and ground state.", "Without spin–orbit coupling, the gap in r²SCAN+rVV10 of a compound of Pb, Bi or Po can be far wider than the real one, as it is in PbTe and Bi₂Te₃.", "With spin–orbit coupling a gap in r²SCAN+rVV10 is usually too narrow, so it needn't be nearer the real one than the gap without."], "caution": "Some of these results are doubtful; see the notes after them.", "structure": {"cell": {"a": 8.706, "b": 4.248, "c": 12.115, "beta": 91.63}, "sites": [["Bi", "2e", 0.0985, 0.25, 0.1468], ["Bi", "2e", 0.617, 0.25, 0.1476], ["Bi", "2e", 0.641, 0.25, 0.6222], ["Sb", "2e", 0.6247, 0.25, 0.881], ["Se", "2e", 0.1191, 0.25, 0.876], ["Se", "2e", 0.1266, 0.25, 0.3716], ["Se", "2e", 0.6016, 0.25, 0.3794]], "relaxed_in": "r²SCAN+rVV10", "starting_structure": "a calculated one from the Alexandria database"}, "values": {"infrared_active_lines": 18, "strongest_line_cm-1": null, "as_calculated_for_the_unstable_structure": {"strongest_line_cm-1": null, "its_intensity_km_per_mol": null, "total_intensity_km_per_mol": 9242, "highest_polar_longitudinal_frequency_cm-1": 176, "lines": [{"frequency_cm-1": -24, "symmetry": "Bu (⊥ b)", "relative_intensity": 100, "raman_active": false, "kinetic_energy": "Sb 41%, Bi 31%, Se 28%", "motion": "stretches Bi–Se"}, {"frequency_cm-1": 22, "symmetry": "Bg", "relative_intensity": null, "raman_active": true, "kinetic_energy": "Bi 78%, Se 16%"}, {"frequency_cm-1": 23, "symmetry": "Ag", "relative_intensity": null, "raman_active": true, "kinetic_energy": "Bi 70%, Se 21%"}, {"frequency_cm-1": 23, "symmetry": "Bu (⊥ b)", "relative_intensity": 3, "raman_active": false, "kinetic_energy": "Bi 68%, Se 25%"}, {"frequency_cm-1": 31, "symmetry": "Bg", "relative_intensity": null, "raman_active": true, "kinetic_energy": "Bi 88%"}, {"frequency_cm-1": 32, "symmetry": "Au (∥ b)", "relative_intensity": 30, "raman_active": false, "kinetic_energy": "Bi 58%, Se 22%, Sb 19%"}, {"frequency_cm-1": 33, "symmetry": "Ag", "relative_intensity": null, "raman_active": true, "kinetic_energy": "Bi 75%, Se 20%"}, {"frequency_cm-1": 39, "symmetry": "Au (∥ b)", "relative_intensity": 63, "raman_active": false, "kinetic_energy": "Bi 61%, Se 30%", "motion": "stretches Bi–Se"}, {"frequency_cm-1": 41, "symmetry": "Ag", "relative_intensity": null, "raman_active": true, "kinetic_energy": "Bi 83%"}, {"frequency_cm-1": 50, "symmetry": "Bu (⊥ b)", "relative_intensity": 2, "raman_active": false, "kinetic_energy": "Bi 62%, Se 30%"}, {"frequency_cm-1": 52, "symmetry": "Ag", "relative_intensity": null, "raman_active": true, "kinetic_energy": "Bi 77%, Se 19%"}, {"frequency_cm-1": 57, "symmetry": "Au (∥ b)", "relative_intensity": 1, "raman_active": false, "kinetic_energy": "Bi 55%, Se 36%"}, {"frequency_cm-1": 62, "symmetry": "Bg", "relative_intensity": null, "raman_active": true, "kinetic_energy": "Bi 70%, Sb 25%"}, {"frequency_cm-1": 65, "symmetry": "Bg", "relative_intensity": null, "raman_active": true, "kinetic_energy": "Se 77%, Bi 23%", "motion": "stretches Bi–Se"}, {"frequency_cm-1": 69, "symmetry": "Bu (⊥ b)", "relative_intensity": 0, "raman_active": false, "kinetic_energy": "Se 59%, Bi 40%"}, {"frequency_cm-1": 70, "symmetry": "Au (∥ b)", "relative_intensity": 0, "raman_active": false, "kinetic_energy": "Se 50%, Bi 50%", "motion": "stretches Bi–Se"}, {"frequency_cm-1": 74, "symmetry": "Ag", "relative_intensity": null, "raman_active": true, "kinetic_energy": "Se 95%"}, {"frequency_cm-1": 76, "symmetry": "Bg", "relative_intensity": null, "raman_active": true, "kinetic_energy": "Se 55%, Bi 28%, Sb 17%", "motion": "stretches Bi–Se"}, {"frequency_cm-1": 78, "symmetry": "Ag", "relative_intensity": null, "raman_active": true, "kinetic_energy": "Bi 78%, Se 21%"}, {"frequency_cm-1": 81, "symmetry": "Bu (⊥ b)", "relative_intensity": 44, "raman_active": false, "kinetic_energy": "Se 45%, Bi 32%, Sb 23%", "motion": "stretches Bi–Se"}, {"frequency_cm-1": 93, "symmetry": "Ag", "relative_intensity": null, "raman_active": true, "kinetic_energy": "Sb 50%, Bi 40%"}, {"frequency_cm-1": 93, "symmetry": "Bu (⊥ b)", "relative_intensity": 3, "raman_active": false, "kinetic_energy": "Bi 70%, Sb 16%"}, {"frequency_cm-1": 95, "symmetry": "Ag", "relative_intensity": null, "raman_active": true, "kinetic_energy": "Se 36%, Bi 32%, Sb 32%", "motion": "stretches Bi–Se"}, {"frequency_cm-1": 101, "symmetry": "Bu (⊥ b)", "relative_intensity": 1, "raman_active": false, "kinetic_energy": "Bi 80%"}, {"frequency_cm-1": 103, "symmetry": "Ag", "relative_intensity": null, "raman_active": true, "kinetic_energy": "Bi 40%, Sb 38%, Se 22%"}, {"frequency_cm-1": 118, "symmetry": "Au (∥ b)", "relative_intensity": 1, "raman_active": false, "kinetic_energy": "Se 98%", "motion": "stretches Bi–Se"}, {"frequency_cm-1": 121, "symmetry": "Bg", "relative_intensity": null, "raman_active": true, "kinetic_energy": "Se 98%", "motion": "stretches Bi–Se"}, {"frequency_cm-1": 122, "symmetry": "Bu (⊥ b)", "relative_intensity": 1, "raman_active": false, "kinetic_energy": "Se 74%, Bi 25%", "motion": "stretches Bi–Se"}, {"frequency_cm-1": 126, "symmetry": "Ag", "relative_intensity": null, "raman_active": true, "kinetic_energy": "Se 71%, Bi 26%", "motion": "stretches Bi–Se"}, {"frequency_cm-1": 136, "symmetry": "Au (∥ b)", "relative_intensity": 2, "raman_active": false, "kinetic_energy": "Sb 50%, Se 40%"}, {"frequency_cm-1": 137, "symmetry": "Bg", "relative_intensity": null, "raman_active": true, "kinetic_energy": "Sb 47%, Se 43%"}, {"frequency_cm-1": 140, "symmetry": "Bu (⊥ b)", "relative_intensity": 1, "raman_active": false, "kinetic_energy": "Se 84%", "motion": "stretches Bi–Se"}, {"frequency_cm-1": 142, "symmetry": "Ag", "relative_intensity": null, "raman_active": true, "kinetic_energy": "Se 78%, Bi 20%", "motion": "stretches Bi–Se"}, {"frequency_cm-1": 144, "symmetry": "Bu (⊥ b)", "relative_intensity": 14, "raman_active": false, "kinetic_energy": "Se 66%, Sb 29%", "motion": "stretches Bi–Se"}, {"frequency_cm-1": 151, "symmetry": "Ag", "relative_intensity": null, "raman_active": true, "kinetic_energy": "Se 41%, Sb 38%, Bi 21%"}, {"frequency_cm-1": 152, "symmetry": "Bu (⊥ b)", "relative_intensity": 1, "raman_active": false, "kinetic_energy": "Se 42%, Sb 39%, Bi 19%"}, {"frequency_cm-1": 159, "symmetry": "Ag", "relative_intensity": null, "raman_active": true, "kinetic_energy": "Se 78%", "motion": "stretches Bi–Se"}, {"frequency_cm-1": 172, "symmetry": "Bu (⊥ b)", "relative_intensity": 1, "raman_active": false, "kinetic_energy": "Se 72%, Bi 27%", "motion": "stretches Bi–Se"}, {"frequency_cm-1": 177, "symmetry": "Ag", "relative_intensity": null, "raman_active": true, "kinetic_energy": "Se 74%, Bi 26%", "motion": "stretches Bi–Se"}]}}, "ground_state": {"method": "r²SCAN+rVV10", "program": "dft", "energy_above_hull_meV_per_atom": 80, "magnetic_order": "none"}, "notes_on_the_results": {"notes": ["The mode at 24i cm⁻¹ would give the strongest line if its frequency were real. No line or strength counts as a value, since the structure is unstable.", "The Born charges, as means over directions and each element's atoms, are 7.61 for Bi, −7.41 for Sb and −5.14 for Se. A line's dipole needn't follow from the mean Born charges, since their principal values run from 2.13 to 11.63 for Bi, from −8.91 to −6.02 for Sb and from −12.89 to −0.94 for Se.", "An imaginary frequency means that in r²SCAN+rVV10 the crystal would distort along that vibration. Moving the atoms along the vibration at 24i cm⁻¹ would lower the space group to Pm.", "Spin–orbit coupling closes the gap in r²SCAN+rVV10, so these values, which leave it out, may be far off."]}, "run_times": {"this_property": ["r²SCAN+rVV10 finite-difference Γ-point phonons with their ground state (14 atoms, 84 k-points): 14 s on one H100 GPU.", "r²SCAN+rVV10 finite-difference Γ-point phonons with their ground state (14 atoms, 336 k-points): 20 min on 16 vCPUs (Intel Xeon 6975P-C).", "r²SCAN DFPT permittivity and Born charges with their ground state (14 atoms, 84 k-points, 450-point k-mesh for the density and further k-points of its own for the field's response): 4.3 min on 32 vCPUs (AMD EPYC).", "Together these used 7.5 vCPU-hours and 14 s of an H100."]}}